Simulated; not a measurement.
{"formula": "Ca2MnAs2", "space_group": "Ibam", "property": "relaxed structure and formation energy", "method": {"name": "r²SCAN", "program": "dft", "known_error": "On compounds other than oxides and halides in our tests, it missed measured formation enthalpies by 0.06 eV per atom and volumes by 1.6% on average. Its competing phases and elements may have used one too. Put on one zero, their energies agreed within 0.13 meV per atom in nine of ten, but about one magnetic run in fifty ended in another state."}, "notes": ["A learned potential took the relaxation's first steps, and DFT finished it. No distortion of lower symmetry was looked for, except any that an order of spins or orbitals brings, so the crystal may be unstable against one.", "The hull is built from a list of measured and predicted phases of these elements, in the same method. Most of those were relaxed by a learned potential and then loosely by DFT, which in a few left the potential's cell as it was.", "In our tests the cohesive energies of 22 transition metals missed by 0.4 eV per atom on average, and a compound carries its elements' errors in proportion.", "Our list of phases has no other structure of this formula, so none was compared.", "Its gap is called direct or indirect in the zone of the magnetic cell, which is twice as large as the crystal's primitive cell and folds its bands.", "r²SCAN can choose the wrong magnetic order, or give one to a crystal that really has none."], "caution": "Some of these results are doubtful; see the notes after them.", "structure": {"cell": {"a": 6.591, "b": 12.15, "c": 6}, "sites": [["Ca", "8j", 0.1796, 0.3583, 0], ["Mn", "4a", 0, 0, 0.25], ["As", "8j", 0.2259, 0.1148, 0]], "relaxed_in": "r²SCAN", "before_relaxation": {"source": "a calculated one from the Alexandria database", "space_group": "Ibam", "cell": {"a": 6.602, "b": 12.232, "c": 6.058}, "sites": [["Ca", "8j", 0.1817, 0.3581, 0], ["Mn", "4a", 0, 0, 0.25], ["As", "8j", 0.2269, 0.115, 0]]}}, "values": {"formation_energy_eV_per_atom": -1.173, "energy_above_hull_meV_per_atom": 0, "cohesive_energy_eV_per_atom": 3.8, "band_gap_eV": 1.39, "gap_is_direct": false, "least_direct_gap_eV": 1.44, "density_g_per_cm3": 3.94, "volume_Å3_per_atom": 24.03, "magnetic_order": "antiferromagnetic", "kind_of_order_is_decided_in_this_method": true, "net_moment_μB_per_formula_unit": 0.0, "dimensions_of_bonding": 3, "is_polar": false, "nearest_neighbours_Å": {"Mn–As": 2.53, "Ca–As": 2.97}, "neighbours": {"Ca": "5 As at 2.97 to 3.18 Å and 2 Mn at 3.11 Å [1 more As at 3.62 Å]", "Mn": "4 As at 2.53 Å, 2 Mn at 3.00 Å and 4 Ca at 3.11 Å [MnAs₄ tetrahedron]", "As": "2 Mn at 2.53 Å (73° apart) and 5 Ca at 2.97 to 3.18 Å"}, "shortest_distances_of_other_pairs_Å": {"Ca–Ca": 3.82}, "lowest_mixture_of_other_formulas": [{"formula": "Ca14MnAs11", "space_group": "Iba2", "share_of_atoms": 0.612, "formation_energy_eV_per_atom": -1.348, "structure_is_from": "the Materials Project"}, {"formula": "CaMn2As2", "space_group": "P-3m1", "share_of_atoms": 0.353, "formation_energy_eV_per_atom": -0.918, "structure_is_from": "the Materials Project"}, {"formula": "Mn", "share_of_atoms": 0.035}], "energy_above_that_mixture_meV_per_atom": -25}, "notes_on_the_results": {"notes": ["Through its 5 As, Ca shares edges with 7 Ca and 2 Mn, and corners with 6 Ca (Ca–As–Ca 90 to 175°) and 6 Mn. Through its 4 As, Mn shares edges with 4 Ca and 2 Mn, and corners with 12 Ca.", "The formation energy is relative to fcc Ca, antiferromagnetic δ-Mn (lower in r²SCAN than its usual form) and black As (not its usual form).", "The relaxed crystal is itself among the listed phases, one from our own calculations.", "Without a U, the gap in r²SCAN of a compound with moments on an open d shell can be several times too narrow."]}, "run_times": {"relaxation_and_ground_state": ["The learned potential PET-OMat, first guess at the structure, which DFT may not use (10 atoms): 8 s on 4 vCPUs (Intel Xeon).", "r²SCAN single point, 3 runs (10 atoms, spin-polarised): from 13 s (48 k-points) to 36 s (200 k-points, light settings) on 4 vCPUs (AMD EPYC), summing to 75 s.", "r²SCAN single point, 11 runs (spin-polarised): from 11 s (10 atoms, 240 k-points, light settings) to 52 s (20 atoms, 128 k-points, light settings) on 16 vCPUs (AMD EPYC), summing to 3.6 min.", "r²SCAN relaxation, 2 runs (spin-polarised): 21 s (20 atoms, 25 k-points, 5 steps) and 22 s (10 atoms, 144 k-points, 6 steps) on 16 vCPUs (AMD EPYC).", "r²SCAN single point with band energies, 2 runs (20 atoms, 98 k-points, spin-polarised): 20 s (bands at 10 k-points) and 51 s (bands at 64 k-points) on 16 vCPUs (AMD EPYC).", "Together these used 94 vCPU-minutes."]}}